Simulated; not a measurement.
{"formula": "Li2Pd3B", "space_group": "P4_332", "property": "relaxed structure and ground state", "method": {"name": "revPBE+D3", "program": "dft", "in_general": "The crystal is relaxed with density functional theory in a plane-wave PAW code, using revPBE+D3, with spin. That is revPBE, a GGA functional, with the D3(BJ) correction for dispersion forces. DFT starts from a learned potential's guess (PET-MAD or PET-OMat) where that lies near the starting structure, and from the starting structure too where the guess goes far. A few collinear magnetic orders are tried wherever a moment survives, and the relaxation keeps the starting symmetry unless such an order lowers it. All this is at 0 K, for perfectly ordered crystals, without zero-point energy, spin–orbit coupling or a Hubbard U."}, "values": {"volume_Å3_per_atom": 12.35, "density_g_per_cm3": 7.71, "formation_energy_eV_per_atom": -0.476, "band_gap_eV": 0.0, "magnetic_order": "none"}, "structure": {"cell": {"a": 6.668}, "sites": [["Li", "8c", 0.4451, 0.4451, 0.4451], ["Pd", "12d", 0.125, 0.6937, 0.5563], ["B", "4a", 0.125, 0.125, 0.125]], "relaxed_in": "revPBE+D3", "starting_structure": "a measured one from the Crystallography Open Database", "before_relaxation": {"space_group": "P4_332", "cell": {"a": 6.753}, "sites": [["Li", "8c", 0.4428, 0.4428, 0.4428], ["Pd", "12d", 0.125, 0.6958, 0.5542], ["B", "4a", 0.125, 0.125, 0.125]]}}, "measured": ["Measured at an unlisted temperature: a = 6.753 Å (Eibenstein and Jung, Journal of Solid State Chemistry, 1997; COD 1511224). The relaxed volume is 3.7% smaller. In the measured cell, the relaxed fractional coordinates put every atom within 0.03 Å of its measured place."], "notes_on_the_results": {"notes": ["Relaxed Li₂Pd₃B: space group P4_332, 24 atoms in the primitive cell, 12.35 Å³ per atom, 7.71 g/cm³", "Neighbours: Li has 3 Li at 2.54 Å and 9 Pd (3 at 2.69, 3 at 2.79 and 3 at 2.80 Å). Pd has 2 B at 2.11 Å (151° apart), 6 Li (2 at 2.69, 2 at 2.79 and 2 at 2.80 Å) and 6 Pd (4 at 2.74 and 2 at 2.96 Å). B has 6 Pd at 2.11 Å.", "Formation energy: −0.476 eV per atom, from bcc Li (space group Im-3m), fcc Pd (space group Fm-3m) and α-rhombohedral B (space group R-3m).", "Magnetism: no moments. No lower state came from starting with parallel spins.", "Band gap (revPBE+D3): none, so it is a metal. The density of states at the Fermi level, averaged over about 0.1 eV, is 0.38 per eV per atom."]}, "run_times": {"this_calculation": ["revPBE+D3 single point, 5 runs (24 atoms): from 8 s (108 k-points, light settings) to 27 s (500 k-points) on 4 vCPUs (AMD EPYC), summing to 75 s.", "revPBE+D3 relaxation (24 atoms, 128 k-points, 5 steps): 29 s on 16 vCPUs (Intel Xeon).", "revPBE+D3 single point with band energies (24 atoms, 256 k-points, bands at 48 k-points): 16 s on 16 vCPUs (AMD EPYC).", "s-dftd3, D3 dispersion energies at several volumes (24 atoms): 1 s on 4 vCPUs (AMD EPYC).", "Together these used 17 vCPU-minutes."]}}